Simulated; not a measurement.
{"formula": "PtTeS", "space_group": "P3m1", "property": "relaxed structure and formation energy", "method": {"name": "r²SCAN+rVV10", "program": "our DFT code", "known_error": "On layered crystals in our tests, it missed measured formation enthalpies by 0.08 eV per atom and volumes by 1.9% on average. Its competing phases and elements may have used any of our builds. Put on one zero, their energies agreed within 0.13 meV per atom in nine of ten, but about one magnetic run in fifty ended in another state."}, "notes": ["The values with spin–orbit coupling rest on a further run, with no atom moved. All the others leave it out. In our tests on six compounds, our DFT code and VASP differed by 0.01 eV per atom on average in the coupling's effect on the formation energy.", "The hull is built from a list of measured and predicted phases of these elements, in the same method. Most of those were relaxed by a learned potential and then loosely by DFT, which in a few left the potential's cell as it was.", "In our tests the cohesive energies of 22 transition metals missed by 0.4 eV per atom on average, and a compound carries its elements' errors in proportion.", "The states at the Fermi level are averaged over about 0.1 eV.", "The formation energy is relative to fcc Pt, trigonal Te and orthorhombic S₈.", "Our list of phases has no other structure of this formula, so none was compared."], "structure": {"cell": {"a": 3.827, "c": 4.959}, "sites": [["Pt", "1a", 0, 0, 0], ["Te", "1b", "1/3", "2/3", 0.2857], ["S", "1c", "2/3", "1/3", 0.7638]], "relaxed_in": "r²SCAN+rVV10", "before_relaxation": {"source": "a calculated one from the Alexandria database", "space_group": "P3m1", "cell": {"a": 3.867, "c": 4.98}, "sites": [["Pt", "1a", 0, 0, 0], ["Te", "1b", "1/3", "2/3", 0.2866], ["S", "1c", "2/3", "1/3", 0.7649]]}}, "values": {"formation_energy_eV_per_atom": -0.381, "energy_above_hull_meV_per_atom": 54, "cohesive_energy_eV_per_atom": 4.28, "band_gap_eV": 0.0, "states_at_fermi_level_per_eV_per_atom": 0.22, "unenhanced_sommerfeld_coefficient_mJ_per_K2_per_mol_of_atoms": 0.53, "density_g_per_cm3": 9.37, "volume_Å3_per_atom": 20.96, "magnetic_order": "none", "formation_energy_with_spin_orbit_eV_per_atom": -0.366, "band_gap_with_spin_orbit_eV": 0.0, "states_at_fermi_level_with_spin_orbit_per_eV_per_atom": 0.22, "dimensions_of_bonding": 2, "is_polar": true, "nearest_neighbours_Å": {"Pt–S": 2.5, "Pt–Te": 2.62}, "neighbours": {"Pt": "3 S at 2.50 Å and 3 Te at 2.62 Å [PtS₃Te₃ octahedron, angles 83 to 100°]", "Te": "3 Pt at 2.62 Å", "S": "3 Pt at 2.50 Å"}, "shortest_distances_of_other_pairs_Å": {"Pt–Pt": 3.83}, "lowest_mixture_of_other_formulas": [{"formula": "PtS2", "space_group": "P-3m1", "share_of_atoms": 0.5, "formation_energy_eV_per_atom": -0.444, "structure_is_from": "the Materials Project"}, {"formula": "PtTe2", "space_group": "P-3m1", "share_of_atoms": 0.5, "formation_energy_eV_per_atom": -0.427, "structure_is_from": "the Materials Project"}], "energy_above_that_mixture_meV_per_atom": 54}, "notes_on_the_results": {"notes": ["DFT reaches this structure both by itself and after a learned potential has taken the relaxation's first steps. No distortion of lower symmetry was looked for, except any that an order of spins or orbitals brings, so the crystal may be unstable against one.", "Through its 3 Te and 3 S, Pt shares edges with 6 Pt.", "The strongest bonds, judged by their lengths, form layers, and the shortest contact between those is Te–S at 3.24 Å.", "No lower state came from starting with parallel spins.", "Its electrons could fill whole bands, but these overlap the next by at least 1.07 eV."]}, "run_times": {"relaxation_and_ground_state": ["The learned potential PET-MAD, first guess at the structure, which DFT may not use (3 atoms): 13 s on 4 vCPUs (AMD EPYC).", "Our DFT code, r²SCAN+rVV10 single point, 5 runs (3 atoms): from 5 s (144 k-points, spin-polarised) to 8 s (486 k-points, spin-polarised, light settings) on 4 vCPUs (AMD EPYC), summing to 33 s.", "Our DFT code, r²SCAN+rVV10 relaxation, 4 runs (3 atoms): from 9 s (288 k-points, 5 steps) to 18 s (800 k-points, 7 steps) on 4 vCPUs (AMD EPYC), summing to 54 s.", "Our DFT code, r²SCAN+rVV10 relaxation (3 atoms, 3,888 k-points, 6 steps): 16 s on 16 vCPUs (AMD EPYC).", "Our DFT code, r²SCAN+rVV10 single point with band energies (3 atoms, 800 k-points, bands at 406 k-points): 13 s on 4 vCPUs (AMD EPYC).", "Our DFT code, r²SCAN+rVV10 single point with density of states (3 atoms, 2,304 k-points): 19 s on 4 vCPUs (AMD EPYC).", "Our DFT code, r²SCAN+rVV10+SOC single point with density of states (3 atoms, 2,304 k-points): 25 s on 16 vCPUs (Intel Xeon).", "Together these used 20 vCPU-minutes."]}}